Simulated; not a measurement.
{"formula": "Y4SiSbSe2", "space_group": "P2/m", "property": "orbital make-up of the electronic states", "method": {"name": "r²SCAN+rVV10, with Löwdin's projections of the states", "program": "our DFT code", "known_error": "In our tests on 61 crystals, our DFT code and VASP agreed within 0.05 eV on a centre and 1 point on a share nine times in ten, but another choice of orbitals often changes a share by 10 to 60% of itself, and typically moves a centre by 0.1 eV, or by 0.3 for an early metal's d and 0.7 for a metal's p."}, "notes": ["Our DFT code projects the states on free atoms' orbitals, made orthogonal by Löwdin's method, and our own script averages over energy, so counts and shares are approximate.", "A shell's centre is the mean energy of the middle 80% of its filled states, over all its element's atoms, and its marks are the means around their 10% and 90% points. Its count includes its share of the bonds, so a formally empty shell has one too.", "Energies are from the Fermi level, and states are counted down to −17 eV. A shell may have gaps between its marks, so its centre is a mean and needn't be a level. Weight in a distant band can pull a mark far out, and the centre too.", "Densities of states are of both spins, and are converged to about 5%, except beside narrow peaks and in dips. Those at the Fermi level are averaged over about 0.1 eV, so beside a steep edge they take in its tail.", "The rest of the states lies in shells that aren't named, such as most elements' outer s, or in no orbital, as between the atoms. Most metals' empty p shells aren't projected on, so their neighbours' counts and shares take in part of that weight.", "The d shell of Y is wide enough to take in part of the neighbours' states, so its weight in the filled states and at the Fermi level can be too high.", "These states are calculated without spin–orbit coupling, which would split Sb 5p and Se 4p."], "values": {"filled_shells": {"Y 4d": {"electrons_per_atom": 2.0, "centre_eV": -3.21, "lower_mark_eV": null, "upper_mark_eV": -0.8}, "Si 3p": {"electrons_per_atom": 3.3, "centre_eV": -1.87, "lower_mark_eV": -3.4, "upper_mark_eV": -1.2}, "Sb 5s": {"electrons_per_atom": 1.5, "centre_eV": -9.85, "lower_mark_eV": -10.1, "upper_mark_eV": -8.9}, "Sb 5p": {"electrons_per_atom": 3.9, "centre_eV": -2.83, "lower_mark_eV": -4.3, "upper_mark_eV": -1.7}, "Se 4p": {"electrons_per_atom": 4.7, "centre_eV": -4.65, "lower_mark_eV": -5.6, "upper_mark_eV": -3.3}}, "states_at_the_fermi_level_per_eV_per_atom": 0.23, "mean_states_per_eV_per_atom_in_ranges_from_the_fermi_level": {"−1.5 to 0 eV": 0.25, "−0.3 to 0 eV": 0.2, "0 to 0.3 eV": 0.32, "0 to 1.5 eV": 0.45}, "shares_at_the_fermi_level_percent": {"Y 4d": 80, "Se 4p": 5, "Si 3p": 5, "Sb 5p": 4, "the rest": 5}, "states_at_the_fermi_level_per_eV_per_atom_of_its_element": {"Y 4d": 0.37, "Si 3p": 0.094, "Sb 5s": 0.002, "Sb 5p": 0.078, "Se 4p": 0.05}}, "structure": {"cell": {"a": 7.208, "b": 4.163, "c": 7.257, "beta": 109.37}, "sites": [["Y", "2m", 0.2477, 0, 0.7631], ["Y", "2n", 0.2406, 0.5, 0.2353], ["Si", "1a", 0, 0, 0], ["Sb", "1f", 0, 0.5, 0.5], ["Se", "1e", 0.5, 0.5, 0], ["Se", "1g", 0.5, 0, 0.5]], "relaxed_in": "r²SCAN+rVV10", "starting_structure": "a calculated one from the Alexandria database"}, "ground_state": {"method": "r²SCAN+rVV10", "program": "our DFT code", "energy_above_hull_meV_per_atom": 39, "magnetic_order": "none"}, "notes_on_the_results": {"notes": ["Part of Y 4d lies far down, among the s bands, which pull its lower mark down to −8.5 eV, so that isn't given as a value.", "Within 1.5 eV of the Fermi level the density of states, per eV and atom and averaged over about 0.1 eV, is highest (0.71) at the upper end of that range. Within 1.5 eV of the Fermi level it is lowest (0.098) at −0.75 eV."]}, "run_times": {"this_property": ["Our DFT code, r²SCAN+rVV10 single point with density of states (8 atoms, 225 k-points, 1,600-point k-mesh for the density of states): 31 s on 16 vCPUs (AMD EPYC)."]}}